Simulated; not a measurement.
{"formula": "CsCuS4", "space_group": "P2_12_12_1", "property": "point defect", "of": {"defect": "Br on S's site", "site": ["S", "4a", 0.1818, 0.9007, 0.0963]}, "method": {"name": "HSE06 supercell at one k-point, with the atoms held where r²SCAN+rVV10 left them after a search in PBEsol, and corrected for its size", "program": "VASP 6.6.1, with our DFT code for the band gap and the permittivities, and pydefect 0.10.1 for the correction"}, "notes": ["Charges from +1 to −1 were calculated, in a supercell of 48 atoms whose images lie 10.2 Å apart. There, at one mean-value k-point, away from Γ, VASP relaxed 14 defect structures with PBEsol, and then, with r²SCAN+rVV10, the best at each charge that the defect held. A relaxation stops, often at its first step in the second functional, once it is predicted to gain under 4 meV more in the first or 8 meV in the second, and that gain is counted. One that runs out of steps may have up to 50 meV left. The size correction (after Kumagai and Oba) uses a static permittivity of 5.4 to 8.6 by axis. Of three sites it is on the one that is lowest at a charge of +1, by 0.43 and 1.22 eV in PBEsol. Its other charges were started only there, and on another site its levels may differ. Of the four sites that S has, only three were calculated.", "Only the nearest neighbours are listed, so longer bonds may be left out.", "The remaining notes are on the crystal's structure and ground state.", "r²SCAN+rVV10 puts Cu's and Ag's filled d levels too high, so such a compound's gap is typically 0.6 to 1.1 eV too narrow, and can close."], "caution": "Some of these results are doubtful; see the notes after them.", "values": {"host_band_gap_eV": 2.85, "stable_charges": [1, 0, -1], "transition_levels": [{"charges": "+1/0", "above_valence_band_eV": 0.58, "below_conduction_band_eV": 2.26}, {"charges": "0/-1", "above_valence_band_eV": 1.2, "below_conduction_band_eV": 1.65}]}, "structure": {"cell": {"a": 5.208, "b": 8.713, "c": 13.472}, "sites": [["Cs", "4a", 0.1633, 0.0713, 0.3353], ["Cu", "4a", 0.0338, 0.1423, 0.0623], ["S", "4a", 0.0682, 0.568, 0.9239], ["S", "4a", 0.1212, 0.706, 0.5926], ["S", "4a", 0.1506, 0.3597, 0.8486], ["S", "4a", 0.1818, 0.9007, 0.0963]], "relaxed_in": "r²SCAN+rVV10", "starting_structure": "a measured one from the Crystallography Open Database"}, "ground_state": {"method": "r²SCAN+rVV10", "program": "our DFT code", "energy_above_hull_meV_per_atom": 5, "magnetic_order": "none"}, "notes_on_the_results": {"notes": ["VASP then ran HSE06 on three of the defect's structures and on the perfect cell, with the atoms held. Those are the states that were stable in r²SCAN or might become so, and the hybrid hasn't tested any other charge. The valence-band top is the perfect cell's highest level, moved by r²SCAN's step from its k-point to the true top, and the gap of 2.8 eV is HSE06's by our DFT code.", "As the Fermi level rises through the gap, the defect's charge goes from +1 to 0, then −1. (+1/0) lies 0.58 eV above the valence-band top and 2.26 eV below the conduction-band bottom. (0/−1) lies 1.20 eV above the valence-band top and 1.65 eV below the conduction-band bottom.", "Counting from the valence-band top, the study from r²SCAN+rVV10's energies, in the same gap, has (+1/0) at 0.61 eV; (0/−1) at 1.35 eV.", "At a charge of +1, it has 1 Cu at 2.54 Å and 1 S at 2.83 Å, where S had 1 S at 2.05 Å and 1 Cu at 2.29 Å, and one S atom has moved 0.8 Å away from the defect's site. At a charge of 0, with one unpaired electron and 76% of the atoms' spin on three S and two Cu, it has 1 Cu at 2.47 Å, where S had 1 S at 2.05 Å and 1 Cu at 2.29 Å (of which 1 S is now 3.39 Å away), and 2 S atoms have moved 1.6 to 2.1 Å off their sites. At a charge of −1, it has 1 Cu at 2.55 Å, where S had 1 S at 2.05 Å and 1 Cu at 2.29 Å (of which 1 S is now 3.50 Å away), and lies 0.3 Å off the site, and 2 S atoms have moved 1.8 to 2.2 Å off their sites.", "At a charge of 0, HSE06 leaves a force of 0.8 eV/Å, net of any in the perfect cell, on an atom, so that state might gain up to some tenths of an eV by relaxing.", "HSE06 often makes so wide a gap too narrow, by a few tenths of an eV or, in the widest, by over 2 eV, so levels may lie further from one edge or both than is given, and one just inside the true gap may be missed."], "on_the_method": {"known_error": "Twenty donors' levels were 0.13 eV from measured ones on average, but the eight deeper than 0.1 eV were 0.3 off and the worst 1.2."}}, "run_times": {"this_property": ["Our DFT code, r²SCAN single point (24 atoms, 16 k-points): 16 s on 4 vCPUs (AMD EPYC).", "Our DFT code, r²SCAN single point (24 atoms, 60 k-points): 18 s on 16 vCPUs (AMD EPYC).", "Our DFT code, r²SCAN single point with band energies, 3 runs (24 atoms, 16 k-points): from 12 s (bands at 19 k-points) to 35 s (bands at 48 k-points) on 16 vCPUs (AMD EPYC), summing to 64 s.", "Our DFT code, HSE06 single point with band energies (24 atoms, 20 k-points, bands at 3 k-points): 5.0 min on 32 vCPUs (Intel Xeon).", "Our DFT code, r²SCAN single point with band energies (24 atoms, 54 k-points, bands at 4 k-points): 11 s on 16 vCPUs (AMD EPYC).", "Our DFT code, r²SCAN DFPT Γ-point phonons, permittivity and Born charges with their ground state (24 atoms, 30 k-points, further k-points of its own for the field's response): 2.4 min on 16 vCPUs (AMD EPYC).", "pydefect, finite-size charge corrections, 15 runs: 2 to 4 s each on 4 vCPUs, summing to 38 s.", "Its runs, timed or not, include those on the perfect crystal, and the semilocal search for the defect's structures."]}}